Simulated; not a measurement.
{"step": "Al(N(CH3)2)3* → Al(N(CH3)2)2* + N(CH3)2*", "covered_by": "PF3*, 3 in the cell, or 1.9 a nm²", "face": "RuAl(100)", "about": "Part of a network of reactions for the thermal atomic layer deposition of RuAl on itself. The slab was cut from the crystal at rev-vdW-DF2's lattice (a = 2.993 Å), and is 8.8 Å thick, with its lowest 57% of atoms held and Al outermost. In rev-vdW-DF2 it had the lowest surface energy of 8 endings of 5 low-index faces that aren't polar, each in its smallest cell, at chemical potentials midway between those of the film's equilibria with its two neighbouring solids. In rev-vdW-DF2's tests of this slab with Cl, CO and an adatom, a finer k-mesh than the energies' moved an energy of adsorption by up to 0.02 eV (0.9%), a wider cell (where the site was the same) by 0.02 eV (0.9%), and more held layers by 0.02 eV (1.2%), where the percentages are of those energies' mean size.", "method": "Plane-wave PAW DFT in our DFT code. rev-vdW-DF2 made the structures and vibrations, from starts that learned potentials proposed, and r²SCAN+rVV10, optB88-vdW and RPBE are single points on those structures. optB88-vdW is close kin to rev-vdW-DF2, so their agreement shows little. RPBE has no dispersion, so it binds large fragments too weakly, to the slab and to each other. A star marks what is adsorbed. Energies are electronic, with no zero-point energy unless they say so. PET-MAD ran with D3 dispersion. The slab is Al72Ru54, with its lowest 72 atoms held, in a cell of 1.61 nm² by 27.5 Å, with a dipole correction. Its k-mesh is 2×2 shifted for structures and 3×3 for energies, which are extrapolated from a Gaussian smearing of 0.2 eV. Each energy had a search for lower electronic states. rev-vdW-DF2's also tested for a magnet, and the other methods have spin only where it found one. In a bond or a structure the slab's atoms are marked (s) and the layer's (l), and z is from the slab's highest atom under the layer alone. Atoms count as bonded within 1.22 times the sum of their covalent radii plus 0.1 Å, and hollows of different stacking aren't told apart. Wavenumbers are with the slab held still, so by the reduced mass the stretch of a bond to one of its atoms is too low, by up to about half where that atom is much the lighter. The layer is held still too, so the stretch of a heavy atom's bond to one of its light atoms can be several times too low. The layer's copies are spectators, and whatever the equation names is added to them. Every structure has that same count, which stay whole on the slab but are arranged anew, and its energy is taken against the layer alone, as its own search arranged it, which needn't be the lowest way. What is added can squeeze the spectators into the rest of a small cell, which can cost more than on a wide face at this coverage. Only a metal atom that is added, bare or in a complex, may bond to spectators, and not if one of its ligands is their like. Any other bond to one counts as another species, and so as another step. Whether such a layer would form, or last at a process's temperature, isn't tested here. Each reactant and product is at its lowest found, in a cell of its own with the whole layer. But Al(N(CH3)2)3* was sought by landing the free molecule, so a lower form may lie behind a barrier. A path may pass through such a form, and the values still count from the given one.", "the_layer_alone_in_rev-vdW-DF2": {"copies_by_their_bonds": {"F to 1 Al (×2); P to 4 Al": 3}}, "search": "The learned potential PET-MAD began 18 scans and 40 guesses with the bonds half made, tried tops in 64 further arrangements of the spectators, and refined the lowest. DFT tried 2 of its lowest paths, and a lower one may exist. Moves between sites, of the spectators too, are taken to be faster than the step.", "known_errors": ["Against 15 barriers of small molecules on Ru, Rh, Ir and NiAl, derived from measurements (three are those of functionals that match molecular beams, one of them RPBE), the mean absolute error was 0.41 eV (46% of the mean size) in rev-vdW-DF2, 0.50 (55%) in r²SCAN+rVV10, 0.35 (39%) in optB88-vdW and 0.16 (18%) in RPBE. On average rev-vdW-DF2 put the 7 from the gas 0.56 eV (77%) too low, the 5 splittings on the surface 0.29 eV (31%) too low and the 3 recombinations 0.28 eV (22%) too high. In rev-vdW-DF2, 29 differences between them of over 0.2 eV (0.87 on average) were 58% off, and 86% had the right sign. So rev-vdW-DF2 missed our pass mark (0.2 eV and 25%, with differences under 50% off and 85% right in sign). RPBE met it. Trends between faces are barely tested. No measured case had a halogen, a precursor or a large ligand, or was on Mo or a silicide.", "In all 26 whole reactions that were checked against tabulated enthalpies (of metal halides, carbonyls and RuO₄), all four methods put the way from the gaseous precursor to the film too far uphill, by a mean 1.6 to 1.9 eV a molecule (47% to 57% of the mean size). Their spread doesn't show this error, and how it's shared among the steps is unknown.", "That check is of clean faces. Among spectators only two values were checked, water's binding among O on Ru and CO's barrier to burning among O on Rh (with 0.44 of a layer, against the measured 0.5), and the mean absolute error was 0.18 eV (20% of the mean size) in rev-vdW-DF2, 0.33 (37%) in r²SCAN+rVV10, 0.18 (21%) in optB88-vdW and 0.27 (30%) in RPBE. These are too few for a pass.", "A lower arrangement may exist. A fragment that is no step's reactant has seldom had such a start.", "Of 161 random states and tops on covered faces, a search twice as long from another seed found one lower by over 0.1 eV for 29 (18%), by 1.12 eV at most, and only a higher one for 25. It found one for 1 of the 2 that had none.", "In 14 random cases with no spin in the narrower cells, VASP's r²SCAN+rVV10 gave the saddles' heights over their two ends within 0.008 eV of this program's on average (1.0% of their mean size), and 0.04 eV at worst."], "outcome": "On the lowest proposed path DFT couldn't converge this step's saddle, so the barrier is only an estimate, which may be too high or too low. The top is no stationary point: DFT relaxed it with its reacting coordinates held where PET-MAD's path was highest, and with springs on any other bond within the adsorbate that was about to part. ", "top_above_the_free_molecule_eV": {"clean": {"rev-vdW-DF2": -2.16, "r²SCAN+rVV10": -2.19, "optB88-vdW": -2.27, "RPBE": -0.51}}, "in_rev-vdW-DF2": {"apart": {}, "at_the_top": {"bonds_to_the_slab_Å": {"Al1–Al(s)": [2.53, 3.04], "N15–Al(s)": [2.04], "N24–Al(s)": [1.87]}, "own_bonds_Å": {"Al1–N6": 1.79, "C2–N6": 1.45, "N6–C7": 1.46, "Al1–N15": 1.96, "C11–N15": 1.49, "N15–C16": 1.48, "C20–N24": 1.46, "N24–C25": 1.46}, "bader_charge_e": -1.27, "bader_charges_e": {"Al1": 1.11, "C2": 0.36, "N6": -1.42, "C7": 0.34, "C11": 0.25, "N15": -1.51, "C16": 0.29, "C20": 0.32, "N24": -1.37, "C25": 0.32}, "work_function_eV": {"the_layer_alone": 5.12, "with_it": 4.62}, "to_the_nearest_spectators_Å": ["H27–F(l) 2.25", "H12–F(l) 2.27", "H18–P(l) 2.95"]}}, "notes": ["Al(N(CH3)2)3* has no energy on this layer, as no calculation of it there had given one."], "run_times": ["a search for a fragment's layers with the learned potential PET-MAD (154 atoms): 3,158 s on 16 vCPUs (Intel Xeon).", "anneals by molecular dynamics, and relaxations with a learned potential, and not DFT (138 atoms): 117 s on one shared H100.", "relaxations with a learned potential, and not DFT (138 atoms): 4 s on one shared H100.", "rev-vdW-DF2 relaxation of a slab in our DFT code, 4 runs (138 atoms): 100 to 472 s each on 16 vCPUs (AMD EPYC, Intel Xeon).", "rev-vdW-DF2 single point on a slab in our DFT code, with a search for lower electronic states, 4 runs (138 to 166 atoms): 39 to 514 s each on 16 vCPUs (AMD EPYC, Intel Xeon).", "a search for a fragment's poses with the learned potential PET-MAD (154 atoms): 1,726 s on 16 vCPUs (AMD EPYC).", "a search for a step's saddles with the learned potential PET-MAD, 2 runs (154 to 166 atoms): 1,851 to 3,406 s each on 16 vCPUs (AMD EPYC, Intel Xeon).", "a search for a fragment's poses among spectators with the learned potential PET-MAD (166 atoms): 1,249 s on 16 vCPUs (AMD EPYC).", "rev-vdW-DF2 search for a saddle and its ends in our DFT code, with the learned potential PET-MAD choosing the steps (166 atoms): 27,343 s on 16 vCPUs (Intel Xeon).", "r²SCAN+rVV10 single point on a slab in our DFT code, with a search for lower electronic states, 2 runs (138 to 166 atoms): 170 to 391 s each on 16 vCPUs (AMD EPYC, Intel Xeon).", "optB88-vdW single point on a slab in our DFT code, with a search for lower electronic states, 2 runs (138 to 166 atoms): 63 to 222 s each on 16 vCPUs (AMD EPYC, Intel Xeon).", "RPBE single point on a slab in our DFT code, with a search for lower electronic states, 2 runs (138 to 166 atoms): 119 to 144 s each on 16 vCPUs (Intel Xeon).", "rev-vdW-DF2 force constants of an adsorbate by finite differences in our DFT code, 5 runs (166 atoms): 1,212 to 2,592 s each on 16 vCPUs (Intel Xeon)."]}